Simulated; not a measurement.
{"formula": "AgCu2AsS4", "space_group": "I-42m", "property": "point defect", "of": {"defect": "Mo on As's site"}, "method": {"name": "r²SCAN supercell at one k-point, searched from several starting structures in PBEsol, corrected for its size, and set against HSE06's band edges", "program": "VASP 6.6.1, with our DFT code for the band edges and the permittivity, and pydefect 0.10.1 for the correction", "known_error": "Twenty donors' levels were 0.15 eV from measured ones on average, but the seven deeper than 0.1 eV were 0.4 off and the worst 1.4; formation energies were 0.5 eV off for Schottky and Frenkel pairs, nearly all in halides, and a like calculation of neutral oxygen vacancies was 0.8 eV off."}, "notes": ["Where Mo has a partly filled d or f shell, its levels are less sure, since r²SCAN misplaces such a shell.", "The remaining notes are on the crystal's structure and ground state.", "r²SCAN puts Cu's and Ag's filled d levels too high, so such a compound's gap is typically 0.6 to 1.1 eV too narrow, and can close."], "caution": "Some of these results are doubtful; see the notes after them.", "structure": {"cell": {"a": 5.53, "c": 10.172}, "sites": [["Ag", "2a", 0, 0, 0], ["Cu", "4d", 0, 0.5, 0.25], ["As", "2b", 0, 0, 0.5], ["S", "8i", 0.2265, 0.2265, 0.3661]], "relaxed_in": "r²SCAN", "starting_structure": "a calculated one from the Alexandria database"}, "values": {"host_band_gap_eV": 1.2, "stable_charges": [1, 0, -1], "transition_levels": [{"charges": "+1/0", "above_valence_band_eV": 0.72, "below_conduction_band_eV": 0.48}, {"charges": "0/-1", "above_valence_band_eV": 1.11, "below_conduction_band_eV": 0.09}], "formation_energy_with_fermi_level_at_valence_band_top_eV": {"+1": 0.33, "0": 1.05, "-1": 2.16}, "formation_energy_with_fermi_level_in_mid_gap_eV": 0.93, "growth_for_these_energies": {"favours_the_defect": "most", "chemical_potentials_from_elements_at_0_K_eV": {"Mo": -2.91, "As": -0.51}, "in_equilibrium_with": ["the phases into which the crystal would decompose, in its place", "solid AgS₂ (structure by analogy)", "solid Ag₇AsS₆ from the Materials Project", "solid Ag₃AsS₄ from the Materials Project", "solid MoS₂ from the Materials Project"]}, "unpaired_electrons": {"+1": 0, "0": 1, "-1": 2}, "capture_of_a_carrier": {"charge_before": 0, "captures": "hole", "zero_phonon_line_eV": 0.72, "relaxation_energy_eV": 0.07, "mean_phonon_energy_meV": null, "huang_rhys_factor": null, "classical_barrier_to_nonradiative_capture_eV": null, "emission_peak_if_radiative_eV": 0.65, "emission_width_at_300_K_eV": 0.15}}, "ground_state": {"method": "r²SCAN", "program": "our DFT code", "energy_above_hull_meV_per_atom": 21, "magnetic_order": "none"}, "notes_on_the_results": {"notes": ["Charges from +1 to −1 were calculated, in a supercell of 48 atoms whose images lie 10.1 Å apart. There, at one mean-value k-point, away from Γ, VASP relaxed eleven defect structures with PBEsol, and then, with r²SCAN, the best at each charge that the defect held. A relaxation stops, often at its first step in the second functional, once it is predicted to gain under 4 meV more in the first or 8 meV in the second, and that gain is counted. One that runs out of steps may have up to 50 meV left. The size correction (after Kumagai and Oba) uses a static permittivity of 12.1 to 13.4 by axis, from our DFT code's perturbation theory with r²SCAN. That functional gives this crystal a direct gap of only 0.41 eV, so the permittivity is a rough one, from a coarse k-mesh that avoids the points of high symmetry.", "Aligned by the mean electrostatic potential, HSE06's valence-band top lies 0.59 eV below r²SCAN's, and its conduction-band bottom 0.19 eV above r²SCAN's, whose gap is 0.42 eV with the supercell's settings. Unless it is said below, a deep level stays put while those edges move, so its depth changes by that edge's shift.", "At a charge of +1, it has 4 S at 2.23 Å, where As had 4 S at 2.23 Å. At a charge of 0, with one unpaired electron and 71% of the atoms' spin on one Mo, it has 4 S at 2.25 Å, where As had 4 S at 2.23 Å. At a charge of −1, with two unpaired electrons and 77% of the atoms' spin on one Mo, it has 4 S at 2.29 Å, where As had 4 S at 2.23 Å.", "These energies put the crystal 21 meV per atom above its competing phases of other formulas, which is within the functional's error, so it is taken as level with them, which narrows the chemical potentials' range or fixes them.", "At a charge of 0 the defect can capture a hole from the valence-band top, which frees 0.72 eV. The atoms then move, by 1.2 amu^½ Å in mass-weighted distance, and give 0.07 eV to phonons, so the emission peaks at 0.65 eV. Of that relaxation, 0.03 eV is the correction for the cell's size, mostly for the ions' polarisation beyond it. The motion and its forces are only those within the cell. They relax too little within the cell for the phonons' energy to be told from noise, but by a classical estimate the band is 0.15 eV wide at half its height at 300 K. As it came, that energy is 38 meV, for a Huang–Rhys factor of 2.0, which is only for information. The two states' parabolas cross 1.4 eV up, which is the classical barrier to capture without light. Any error in HSE06's gap passes into these energies. With so little relaxation the barrier can't be told from noise either. In our tests in GaN, this method's emission peaks were 0.15 to 0.9 eV too low.", "The level (0/−1) lies inside r²SCAN's own conduction band, and would leave the gap if it moved with that edge to HSE06's. The level (0/−1) lies so near the conduction-band bottom that the charge −1 may not be stable. Each charge's spin was chosen at a k-point that splits degenerate levels, and in PBEsol unless another came close there, so a higher one may be the true one. Only the nearest neighbours are listed, so longer bonds may be left out."]}, "run_times": {"this_property": ["Our DFT code, r²SCAN single point (8 atoms, 75 k-points): 4 s on 4 vCPUs (AMD EPYC 9R45).", "Our DFT code, HSE06 single point with band energies (8 atoms, 5×5×5 k-mesh, bands at 1 k-point): 59 s on 16 vCPUs (AMD EPYC).", "Our DFT code, r²SCAN single point with band energies (8 atoms, 147 k-points, bands at 4 k-points): 10 s on 4 vCPUs (AMD EPYC).", "Our DFT code, r²SCAN DFPT permittivity and Born charges with their ground state (8 atoms, 75 k-points): 13 min on 4 vCPUs (Intel Xeon Platinum 8488C).", "Our DFT code, r²SCAN DFPT Γ-point phonons with their ground state (8 atoms, 75 k-points): 22 min on 4 vCPUs (Intel Xeon 6975P-C).", "pydefect, finite-size charge corrections, 14 runs: 1 to 3 s each on 4 vCPUs, summing to 28 s.", "Its runs, timed or not, include those on the perfect crystal, and any on an element, but not those behind its hull of competing phases."]}}